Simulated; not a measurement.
{"step": "CCHCH(O)CHCHC* → CCHCHC(O)CHC* + H*", "face": "Ru(10-15)", "about": "Part of a network of reactions for the thermal atomic layer deposition of Ru on itself. The slab was cut from the crystal at rev-vdW-DF2's lattice (a = 2.711, c = 4.276 Å), and is 7.2 Å thick, with its lowest 50% of atoms held. It has narrow (0001) terraces, between steps of both close-packed sorts. In rev-vdW-DF2's tests of this slab with Cl, CO and an adatom, a finer k-mesh than the energies' moved an energy of adsorption by up to 0.01 eV (0.6%), a wider cell (where the site was the same) by 0.01 eV (0.6%), and more held layers by 0.13 eV (7.0%), where the percentages are of those energies' mean size.", "method": "Plane-wave PAW DFT in our DFT code. rev-vdW-DF2 made the structures and vibrations, from starts that learned potentials proposed, and r²SCAN+rVV10, optB88-vdW and RPBE are single points on those structures. optB88-vdW is close kin to rev-vdW-DF2, so their agreement shows little, and RPBE has no dispersion, so it binds large fragments too weakly. A star marks what is adsorbed. Each fragment is alone in its cell on a clean face, where a film that grows is crowded and rough. Energies are electronic, with no zero-point energy unless they say so. The slab is Ru80, with its lowest 40 atoms held, in a cell of 1.35 nm² by 25 Å, with a dipole correction. Its k-mesh is 2×2 shifted for structures and 3×3 for energies, which are extrapolated from a Gaussian smearing of 0.2 eV. Each energy had a search for lower electronic states. rev-vdW-DF2's also tested for a magnet, and the other methods have spin only where it found one. Wavenumbers are with the slab held still, so by the reduced mass the stretch of a bond to one of its atoms is too low, by up to about half where that atom is much the lighter. Reactants and products are each at their lowest found, and apart, from runs that aren't among those timed here. Atoms count as bonded within 1.22 times the sum of their covalent radii plus 0.1 Å, and hollows of different stacking aren't told apart.", "search": "The learned potential PET-MAD began 18 scans and 40 guesses with the bonds half made, and refined the lowest, which it also tried at 24 other places. Another learned potential climbed from 32 copies of the lowest tops. DFT tried 3 of the lowest paths, and a lower one may exist. Moves between sites and conformers are taken to be faster than the step. One calculator jumped between all these structures, which is the likely cause of any warning on its trajectory's energy.", "known_errors": ["Against 15 barriers of small molecules on Ru, Rh, Ir and NiAl, derived from measurements (three are those of functionals that match molecular beams, one of them RPBE), the mean absolute error was 0.41 eV (46% of the mean size) in rev-vdW-DF2, 0.50 (55%) in r²SCAN+rVV10, 0.35 (39%) in optB88-vdW and 0.16 (18%) in RPBE. On average rev-vdW-DF2 put the 7 from the gas 0.56 eV (77%) too low, the 5 splittings on the surface 0.29 eV (31%) too low and the 3 recombinations 0.28 eV (22%) too high. In rev-vdW-DF2, 29 differences between them of over 0.2 eV (0.87 on average) were 58% off, and 86% had the right sign. So rev-vdW-DF2 missed our pass mark (0.2 eV and 25%, with differences under 50% off and 85% right in sign). RPBE met it. Trends between faces are barely tested. No measured case had a halogen, a precursor or a large ligand, or was on Mo or a silicide.", "A random 162 steps were searched again on PET-MAD alone, about three times as hard and from another seed. In rev-vdW-DF2 its top was over 0.1 eV lower (about 14% of a typical barrier) in 24, and that much higher in 11. Only 10 of the lower ones were converged saddles that lead to the products, and those were at most 0.5 eV lower.", "As a test of the program alone, VASP made r²SCAN+rVV10 single points on the same structures for 1099 steps of smaller fragments without spin. Its barriers differed from our DFT code's by a mean 0.004 eV (0.6% of their mean size), and by at most 0.03."], "outcome": "The top is a saddle that was converged on DFT's forces, with a negative curvature along its mode. DFT relaxations from its two sides gave the structures before and after it. Those could stop at 0.05 eV/Å, so either may be a shelf and no true minimum.", "top_above_the_reactants_eV": {"rev-vdW-DF2": 1.06, "r²SCAN+rVV10": 1.16, "optB88-vdW": 1.01, "RPBE": 0.77, "range": "0.39 eV, 39% of their mean size (0.15 eV without RPBE)"}, "reaction_energy_eV": {"rev-vdW-DF2": -0.71, "r²SCAN+rVV10": -0.8, "optB88-vdW": -0.68, "RPBE": -0.68, "range": "0.12 eV, 17% of their mean size (0.12 eV without RPBE)", "signs": "agree"}, "rates": {"about": "By transition-state theory, at kT/h over the highest in free energy of the top and the two sides, with no tunnelling, diffusion or count of equivalent paths. Where two fragments meet, a constant is per site, and is to be multiplied by both coverages. The adsorbate's atoms vibrate harmonically on a rigid slab, with imaginary modes and those under 50 cm⁻¹ raised to that, which understates the entropy of what is loosely bound.", "°C": [200, 300, 400], "forward": {"rev-vdW-DF2_zero_point_change_to_the_top_eV": -0.17, "rev-vdW-DF2_prefactor_over_the_top_at_300_°C_per_s": "2.9e+13", "log10_rate_constant_per_s": {"rev-vdW-DF2": [3.9, 5.6, 6.9], "r²SCAN+rVV10": [2.8, 4.7, 6.1], "optB88-vdW": [4.4, 6.0, 7.2], "RPBE": [7.0, 8.2, 9.1], "range": [4.2, 3.5, 3.0], "range_without_RPBE": [1.6, 1.3, 1.1]}}, "backward": {"rev-vdW-DF2_zero_point_change_to_the_top_eV": -0.04, "rev-vdW-DF2_prefactor_over_the_top_at_300_°C_per_s": "1.3e+13", "log10_rate_constant_per_s": {"rev-vdW-DF2": [-5.3, -2.1, 0.2], "r²SCAN+rVV10": [-7.5, -3.8, -1.3], "optB88-vdW": [-4.6, -1.4, 0.8], "RPBE": [-2.0, 0.7, 2.6], "range": [5.5, 4.5, 3.9], "range_without_RPBE": [2.9, 2.4, 2.1]}}}, "in_rev-vdW-DF2": {"apart": {"CCHCH(O)CHCHC*": "C to 3 Ru (×2); C to 1 Ru (×3); O to 2 Ru", "CCHCHC(O)CHC*": "C to 3 Ru (×2); C to 1 Ru (×3); O to 2 Ru", "H*": "H to 2 Ru"}, "along_the_path": {"before": {"eV_against_the_top_on_the_structures_mesh": -0.09, "parting_C6–H7_Å": 1.18, "bonded": "C to 3 Ru (×2); H to 1 Ru; O to 2 Ru; C to 1 Ru"}, "top": {"eV_against_the_top_on_the_structures_mesh": 0.0, "parting_C6–H7_Å": 1.47, "bonded": "C to 3 Ru (×2); H to 1 Ru; O to 1 Ru; C to 1 Ru"}, "after": {"eV_against_the_top_on_the_structures_mesh": -0.72, "parting_C6–H7_Å": 2.92, "bonded": "C to 3 Ru (×2); H to 4 Ru; O to 1 Ru; C to 1 Ru"}}, "at_the_top": {"bonds_to_the_slab_Å": {"C1–Ru(s)": [1.99, 2.05, 2.09], "H7–Ru(s)": [1.72], "O8–Ru(s)": [2.14], "C9–Ru(s)": [2.21], "C11–Ru(s)": [2.01, 2.03, 2.1]}, "own_bonds_Å": {"C1–C2": 1.45, "C2–C4": 1.36, "C4–C6": 1.48, "C6–O8": 1.33, "C6–C9": 1.51, "C9–C11": 1.43}, "bader_charge_e": -1.42, "bader_charges_e": {"C1": -0.48, "C2": 0.0, "C4": -0.02, "C6": 0.64, "O8": -1.07, "C9": -0.12, "C11": -0.47}, "work_function_eV": {"clean": 4.87, "with_it": 4.75}, "d_band_centre_of_the_bonded_atoms_when_clean_eV": -1.4, "largest_move_of_a_slab_atom_Å": 0.14, "wavenumbers_cm-1": "667i 135 165 225 274 305 333 348 381 461 468 503 533 583 647 668 709 750 790 874 883 1055 1107 1131 1143 1169 1261 1327 1450 1491 2982 3039 3080", "structure_Å": "C1 0.00 0.00 0.93; C2 0.58 0.07 2.25; H3 0.13 -0.56 3.03; C4 1.64 0.86 2.56; H5 2.13 0.84 3.53; C6 2.13 1.84 1.57; H7 2.03 0.93 0.42; O8 3.43 2.14 1.54; C9 1.18 2.96 1.23; H10 1.57 3.93 1.56; C11 -0.20 2.83 0.90; Ru(s) 1.09 0.23 -0.84; Ru(s) -1.22 1.35 -0.01; Ru(s) -0.96 -1.40 -0.10; Ru(s) 4.45 3.30 0.07; Ru(s) 0.79 2.96 -0.95; Ru(s) -1.49 4.07 -0.07"}}, "run_times": ["a search for a fragment's poses with the learned potential PET-MAD (91 atoms): 1,995 s on 16 vCPUs (Intel Xeon).", "a search for a step's saddles with the learned potential PET-MAD (91 atoms): 1,735 s on 16 vCPUs (AMD EPYC).", "rev-vdW-DF2 search for a saddle and its ends in our DFT code, with the learned potential PET-MAD choosing the steps, 2 runs (91 atoms): 546 to 941 s each on 16 vCPUs (AMD EPYC, Intel Xeon).", "rev-vdW-DF2 relaxation of a slab in our DFT code (80 atoms): 45 s on 16 vCPUs (AMD EPYC).", "rev-vdW-DF2 single point on a slab in our DFT code, with a search for lower electronic states, 3 runs (80 to 91 atoms): 31 to 1,809 s each on 16 vCPUs (AMD EPYC, Intel Xeon).", "r²SCAN+rVV10 single point on a slab in our DFT code, with a search for lower electronic states, 2 runs (80 to 91 atoms): 170 to 354 s each on 16 vCPUs (AMD EPYC, Intel Xeon).", "optB88-vdW single point on a slab in our DFT code, with a search for lower electronic states, 2 runs (80 to 91 atoms): 45 to 96 s each on 16 vCPUs (AMD EPYC, Intel Xeon).", "RPBE single point on a slab in our DFT code, with a search for lower electronic states, 2 runs (80 to 91 atoms): 39 to 88 s each on 16 vCPUs (AMD EPYC, Intel Xeon).", "searches for saddles and their ends with a learned potential, and not DFT (91 atoms): 26 s on one shared H100.", "rev-vdW-DF2 force constants of an adsorbate by finite differences in our DFT code, 2 runs (91 atoms): 757 to 1,571 s each on 16 vCPUs (AMD EPYC, Intel Xeon)."]}